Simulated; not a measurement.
{"formula": "MgHgZnF6", "space_group": "P-31c", "property": "orbital make-up of the electronic states", "method": {"name": "r²SCAN, with Löwdin's projections of the states", "program": "our DFT code", "known_error": "In our tests on 61 crystals, our DFT code and VASP agreed within 0.05 eV on a centre and 1 point on a share nine times in ten, but another choice of orbitals often changes a share by 10 to 60% of itself, and typically moves a centre by 0.1 eV, or by 0.3 for an early metal's d and 0.7 for a metal's p."}, "notes": ["Our DFT code projects the states on free atoms' orbitals, made orthogonal by Löwdin's method, and our own script averages over energy, so counts and shares are approximate.", "A shell's centre is the mean energy of the middle 80% of its filled states, over all its element's atoms, and its marks are the means around their 10% and 90% points. Its count includes its share of the bonds, so a formally empty shell has one too.", "What a shell has below the lowest energy that is counted, as in the 2s bands of N, O and F, is left out, so its count can be short.", "In our tests against measurement (in arXiv:1505.05245 and arXiv:2007.11150), r²SCAN put the d states of Zn and Cd 1.6 to 3.2 eV too high.", "Energies are from the valence-band top, and states are counted down to −12 eV, or −17 for Hg 5d and Zn 3d. A shell may have gaps between its marks, so its centre is a mean and needn't be a level. Weight in a distant band can pull a mark far out, and the centre too.", "The shares of the highest filled and the lowest empty state are means over any states that are degenerate with them. Those within 0.3 eV can differ, since a flatter band nearby can outweigh that state.", "These states are calculated without spin–orbit coupling, which would split Hg 5d.", "The remaining notes are on the crystal's structure and ground state.", "The gap of a halide in r²SCAN is typically 25 to 35% too narrow, by our tests."], "caution": "Some of these results are doubtful; see the notes after them.", "structure": {"cell": {"a": 5.272, "c": 9.667}, "sites": [["Mg", "2c", "1/3", "2/3", 0.25], ["Hg", "2b", 0, 0, 0], ["Zn", "2d", "2/3", "1/3", 0.25], ["F", "12i", 0.0061, 0.3625, 0.139]], "relaxed_in": "r²SCAN", "starting_structure": "a calculated one from the Alexandria database"}, "values": {"filled_shells": {"Hg 5d": {"electrons_per_atom": 9.9, "centre_eV": -3.58, "lower_mark_eV": -5.1, "upper_mark_eV": -1.0}, "Zn 3d": {"electrons_per_atom": 10.0, "centre_eV": -2.9, "lower_mark_eV": -4.5, "upper_mark_eV": -0.7}, "F 2p": {"electrons_per_atom": 5.8, "centre_eV": -2.63, "lower_mark_eV": -4.7, "upper_mark_eV": -0.9}}, "shares_within_0.3_eV_of_the_valence_band_top_percent": {"F 2p": 60, "Zn 3d": 22, "Hg 5d": 17, "the rest": 1}, "shares_within_0.3_eV_of_the_conduction_band_bottom_percent": {"F 2p": 10, "the rest": 90}, "shares_of_the_highest_filled_state_percent": {"F 2p": 61, "Zn 3d": 21, "Hg 5d": 17}, "shares_of_the_lowest_empty_state_percent": {"F 2p": 7, "the rest": 93}}, "ground_state": {"method": "r²SCAN", "program": "our DFT code", "energy_above_hull_meV_per_atom": 29, "magnetic_order": "none"}, "notes_on_the_results": {"notes": ["The rest of the states lies in shells that aren't named, such as most elements' outer s, or in no orbital, as between the atoms. At the conduction-band bottom it is so large that the named shells are a poor description. Most metals' empty p shells aren't projected on, so their neighbours' counts and shares take in part of that weight."]}, "run_times": {"this_property": ["Our DFT code, r²SCAN single point with density of states (18 atoms, 108 k-points, 864-point k-mesh for the density of states): 24 s on 16 vCPUs (Intel Xeon)."]}}